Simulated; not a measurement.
{"formula": "Ba2GeAs2", "space_group": "P2_1/c", "property": "infrared spectrum", "method": {"name": "r²SCAN+rVV10, from the harmonic vibrations at Γ and the Born charges, with the response to a field in r²SCAN", "program": "dft", "known_error": "In our tests of r²SCAN on 200 measured infrared and Raman lines of 41 crystals, half of the frequencies were within 1.6% and nine in ten within 7%, soft ones worst, but no intensity was compared with a measurement."}, "notes": ["By symmetry, the optical modes are 15Ag + 15Bg, seen in Raman spectra alone; and 14Au + 13Bu, seen in infrared spectra alone.", "Only a few kinds of bond are examined in naming a mode's motion, so it may also stretch others.", "The lines are at their harmonic, transverse frequencies. Stability away from Γ wasn't calculated. Intensities are areas, averaged over directions and for a mole of the formula as it's written. A relative one has the largest as 100, and is null where symmetry forbids the line. Brackets give the direction of the field that is absorbed. Only the main shares of the kinetic energy are given."], "caution": "The crystal's structure or ground state is in some doubt; see the notes after the results.", "values": {"infrared_active_lines": 27, "strongest_line_cm-1": 272, "its_intensity_km_per_mol": 208, "total_intensity_km_per_mol": 1050, "highest_polar_longitudinal_frequency_cm-1": 284, "lines": [{"frequency_cm-1": 52, "symmetry": "Au (∥ b)", "relative_intensity": 0, "raman_active": false, "kinetic_energy": "Ba 49%, As 34%, Ge 17%"}, {"frequency_cm-1": 53, "symmetry": "Ag", "relative_intensity": null, "raman_active": true, "kinetic_energy": "Ba 64%, As 31%"}, {"frequency_cm-1": 55, "symmetry": "Bg", "relative_intensity": null, "raman_active": true, "kinetic_energy": "Ba 82%, As 17%"}, {"frequency_cm-1": 60, "symmetry": "Au (∥ b)", "relative_intensity": 0, "raman_active": false, "kinetic_energy": "Ge 44%, Ba 41%"}, {"frequency_cm-1": 61, "symmetry": "Bu (⊥ b)", "relative_intensity": 0, "raman_active": false, "kinetic_energy": "Ba 84%"}, {"frequency_cm-1": 64, "symmetry": "Ag", "relative_intensity": null, "raman_active": true, "kinetic_energy": "Ba 76%, As 20%"}, {"frequency_cm-1": 65, "symmetry": "Bu (⊥ b)", "relative_intensity": 10, "raman_active": false, "kinetic_energy": "Ba 67%, As 24%"}, {"frequency_cm-1": 68, "symmetry": "Ag", "relative_intensity": null, "raman_active": true, "kinetic_energy": "Ba 87%"}, {"frequency_cm-1": 68, "symmetry": "Au (∥ b)", "relative_intensity": 2, "raman_active": false, "kinetic_energy": "Ba 77%, As 21%"}, {"frequency_cm-1": 72, "symmetry": "Ag", "relative_intensity": null, "raman_active": true, "kinetic_energy": "Ba 80%"}, {"frequency_cm-1": 74, "symmetry": "Au (∥ b)", "relative_intensity": 2, "raman_active": false, "kinetic_energy": "Ba 83%"}, {"frequency_cm-1": 76, "symmetry": "Bg", "relative_intensity": null, "raman_active": true, "kinetic_energy": "Ba 72%, As 24%"}, {"frequency_cm-1": 76, "symmetry": "Au (∥ b)", "relative_intensity": 0, "raman_active": false, "kinetic_energy": "Ba 70%, As 23%"}, {"frequency_cm-1": 80, "symmetry": "Ag", "relative_intensity": null, "raman_active": true, "kinetic_energy": "Ba 95%"}, {"frequency_cm-1": 82, "symmetry": "Bg", "relative_intensity": null, "raman_active": true, "kinetic_energy": "Ba 86%"}, {"frequency_cm-1": 82, "symmetry": "Bu (⊥ b)", "relative_intensity": 1, "raman_active": false, "kinetic_energy": "Ba 65%, Ge 27%"}, {"frequency_cm-1": 86, "symmetry": "Bu (⊥ b)", "relative_intensity": 0, "raman_active": false, "kinetic_energy": "Ba 67%, Ge 25%"}, {"frequency_cm-1": 86, "symmetry": "Bg", "relative_intensity": null, "raman_active": true, "kinetic_energy": "Ba 65%, As 27%"}, {"frequency_cm-1": 94, "symmetry": "Bg", "relative_intensity": null, "raman_active": true, "kinetic_energy": "Ba 46%, Ge 30%, As 24%"}, {"frequency_cm-1": 95, "symmetry": "Au (∥ b)", "relative_intensity": 6, "raman_active": false, "kinetic_energy": "Ba 58%, As 29%"}, {"frequency_cm-1": 95, "symmetry": "Ag", "relative_intensity": null, "raman_active": true, "kinetic_energy": "As 80%, Ge 16%", "motion": "turns Ge₂As₄ groups"}, {"frequency_cm-1": 96, "symmetry": "Ag", "relative_intensity": null, "raman_active": true, "kinetic_energy": "Ba 71%, As 28%"}, {"frequency_cm-1": 101, "symmetry": "Bu (⊥ b)", "relative_intensity": 49, "raman_active": false, "kinetic_energy": "Ba 75%, Ge 21%"}, {"frequency_cm-1": 102, "symmetry": "Bg", "relative_intensity": null, "raman_active": true, "kinetic_energy": "As 48%, Ba 43%"}, {"frequency_cm-1": 103, "symmetry": "Au (∥ b)", "relative_intensity": 3, "raman_active": false, "kinetic_energy": "Ba 40%, Ge 33%, As 27%"}, {"frequency_cm-1": 103, "symmetry": "Bg", "relative_intensity": null, "raman_active": true, "kinetic_energy": "As 75%", "motion": "turns Ge₂As₄ groups"}, {"frequency_cm-1": 106, "symmetry": "Bu (⊥ b)", "relative_intensity": 4, "raman_active": false, "kinetic_energy": "As 89%", "motion": "bends Ge₂As₄ groups"}, {"frequency_cm-1": 107, "symmetry": "Ag", "relative_intensity": null, "raman_active": true, "kinetic_energy": "Ge 67%, As 22%", "motion": "bends Ge₂As₄ groups"}, {"frequency_cm-1": 108, "symmetry": "Bu (⊥ b)", "relative_intensity": 14, "raman_active": false, "kinetic_energy": "As 58%, Ba 25%, Ge 17%"}, {"frequency_cm-1": 109, "symmetry": "Bg", "relative_intensity": null, "raman_active": true, "kinetic_energy": "Ba 59%, As 40%"}, {"frequency_cm-1": 110, "symmetry": "Au (∥ b)", "relative_intensity": 12, "raman_active": false, "kinetic_energy": "As 76%, Ba 20%", "motion": "bends Ge₂As₄ groups"}, {"frequency_cm-1": 110, "symmetry": "Bg", "relative_intensity": null, "raman_active": true, "kinetic_energy": "Ba 39%, As 34%, Ge 27%"}, {"frequency_cm-1": 114, "symmetry": "Ag", "relative_intensity": null, "raman_active": true, "kinetic_energy": "As 54%, Ba 39%"}, {"frequency_cm-1": 115, "symmetry": "Au (∥ b)", "relative_intensity": 47, "raman_active": false, "kinetic_energy": "As 61%, Ba 37%"}, {"frequency_cm-1": 116, "symmetry": "Bu (⊥ b)", "relative_intensity": 75, "raman_active": false, "kinetic_energy": "Ba 49%, As 47%"}, {"frequency_cm-1": 119, "symmetry": "Ag", "relative_intensity": null, "raman_active": true, "kinetic_energy": "Ba 47%, As 42%"}, {"frequency_cm-1": 120, "symmetry": "Au (∥ b)", "relative_intensity": 0, "raman_active": false, "kinetic_energy": "As 64%, Ba 20%, Ge 16%", "motion": "bends Ge₂As₄ groups"}, {"frequency_cm-1": 121, "symmetry": "Bu (⊥ b)", "relative_intensity": 47, "raman_active": false, "kinetic_energy": "As 56%, Ba 26%, Ge 18%"}, {"frequency_cm-1": 125, "symmetry": "Bg", "relative_intensity": null, "raman_active": true, "kinetic_energy": "Ba 46%, As 35%, Ge 19%"}, {"frequency_cm-1": 129, "symmetry": "Ag", "relative_intensity": null, "raman_active": true, "kinetic_energy": "As 82%", "motion": "bends Ge₂As₄ groups"}, {"frequency_cm-1": 132, "symmetry": "Bg", "relative_intensity": null, "raman_active": true, "kinetic_energy": "As 67%, Ba 20%", "motion": "bends Ge₂As₄ groups"}, {"frequency_cm-1": 133, "symmetry": "Au (∥ b)", "relative_intensity": 26, "raman_active": false, "kinetic_energy": "As 80%, Ba 19%", "motion": "bends Ge₂As₄ groups"}, {"frequency_cm-1": 136, "symmetry": "Bu (⊥ b)", "relative_intensity": 10, "raman_active": false, "kinetic_energy": "As 70%, Ge 19%", "motion": "bends Ge₂As₄ groups"}, {"frequency_cm-1": 138, "symmetry": "Bu (⊥ b)", "relative_intensity": 7, "raman_active": false, "kinetic_energy": "As 67%, Ge 21%", "motion": "bends Ge₂As₄ groups"}, {"frequency_cm-1": 145, "symmetry": "Ag", "relative_intensity": null, "raman_active": true, "kinetic_energy": "As 80%, Ba 18%", "motion": "bends Ge₂As₄ groups"}, {"frequency_cm-1": 146, "symmetry": "Au (∥ b)", "relative_intensity": 2, "raman_active": false, "kinetic_energy": "Ge 45%, Ba 29%, As 27%", "motion": "bends Ge₂As₄ groups"}, {"frequency_cm-1": 147, "symmetry": "Bg", "relative_intensity": null, "raman_active": true, "kinetic_energy": "As 71%, Ba 27%"}, {"frequency_cm-1": 177, "symmetry": "Bg", "relative_intensity": null, "raman_active": true, "kinetic_energy": "As 76%, Ge 22%", "motion": "stretches Ge–Ge"}, {"frequency_cm-1": 177, "symmetry": "Ag", "relative_intensity": null, "raman_active": true, "kinetic_energy": "As 76%, Ge 23%", "motion": "stretches Ge–Ge"}, {"frequency_cm-1": 214, "symmetry": "Au (∥ b)", "relative_intensity": 2, "raman_active": false, "kinetic_energy": "As 67%, Ge 32%", "motion": "stretches Ge–As symmetrically"}, {"frequency_cm-1": 217, "symmetry": "Bu (⊥ b)", "relative_intensity": 55, "raman_active": false, "kinetic_energy": "As 64%, Ge 35%", "motion": "stretches Ge–As symmetrically"}, {"frequency_cm-1": 268, "symmetry": "Ag", "relative_intensity": null, "raman_active": true, "kinetic_energy": "Ge 68%, As 32%", "motion": "stretches Ge–As antisymmetrically"}, {"frequency_cm-1": 268, "symmetry": "Bg", "relative_intensity": null, "raman_active": true, "kinetic_energy": "Ge 73%, As 26%", "motion": "stretches Ge–As"}, {"frequency_cm-1": 269, "symmetry": "Au (∥ b)", "relative_intensity": 29, "raman_active": false, "kinetic_energy": "Ge 61%, As 39%", "motion": "stretches Ge–As antisymmetrically"}, {"frequency_cm-1": 270, "symmetry": "Ag", "relative_intensity": null, "raman_active": true, "kinetic_energy": "Ge 76%, As 24%", "motion": "stretches Ge–As"}, {"frequency_cm-1": 272, "symmetry": "Bu (⊥ b)", "relative_intensity": 100, "raman_active": false, "kinetic_energy": "Ge 60%, As 39%", "motion": "stretches Ge–As antisymmetrically"}, {"frequency_cm-1": 273, "symmetry": "Bg", "relative_intensity": null, "raman_active": true, "kinetic_energy": "Ge 69%, As 30%", "motion": "stretches Ge–As"}]}, "structure": {"cell": {"a": 8.743, "b": 9.69, "c": 7.662, "beta": 106.04}, "sites": [["Ba", "4e", 0.0034, 0.1418, 0.2577], ["Ba", "4e", 0.4824, 0.6625, 0.1022], ["Ge", "4e", 0.3604, 0.0318, 0.9756], ["As", "4e", 0.2363, 0.6003, 0.6637], ["As", "4e", 0.2436, 0.099, 0.6671]], "relaxed_in": "r²SCAN+rVV10", "starting_structure": "a calculated one from the Materials Project"}, "ground_state": {"method": "r²SCAN+rVV10", "program": "dft", "energy_above_hull_meV_per_atom": 0, "magnetic_order": "none"}, "notes_on_the_results": {"notes": ["The Born charges, as means over directions and each element's atoms, are 2.36 for Ba, 0.94 for Ge and −2.82 for As. A line's dipole needn't follow from the mean Born charges, since their principal values run from 0.60 to 4.22 for Ba, from −0.53 to 2.31 for Ge and from −3.97 to −2.12 for As.", "The remaining notes are on the crystal's structure and ground state.", "At its size, the gap in r²SCAN+rVV10 is typically 20 to 40% too narrow, by our tests, and can be under half the real one."]}, "run_times": {"this_property": ["r²SCAN+rVV10 finite-difference Γ-point phonons with their ground state (20 atoms, 40 k-points): 3.9 min on 16 vCPUs (AMD EPYC).", "r²SCAN DFPT permittivity and Born charges with their ground state (20 atoms, 40 k-points, further k-points of its own for the field's response): 8 s on one H100 GPU.", "Together these used 62 vCPU-minutes and 8 s of an H100."]}}